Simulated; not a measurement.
{"formula": "LiNp5S8", "space_group": "P1", "property": "relaxed structure and formation energy", "method": {"name": "r²SCAN", "program": "dft", "known_error": "On compounds of Pa to Cm in our tests, with or without rVV10, it missed over 50 measured formation enthalpies by 0.07 to 0.08 eV per atom and 147 volumes by 2.2% on average."}, "notes": ["A learned potential took the relaxation's first steps, and DFT finished it. No distortion of lower symmetry was looked for, except any that an order of spins or orbitals brings, so the crystal may be unstable against one.", "The values with spin–orbit coupling rest on a further run, with no atom moved and the spins started along c. All the others leave it out. With Pa to Cm we haven't tested the coupling's effect on the formation energy against measurement, and it can differ much between functionals and between programs.", "The hull is built from a list of measured and predicted phases of these elements, in the same method. Most of those were relaxed by a learned potential and then loosely by DFT, which in a few left the potential's cell as it was.", "In our tests the cohesive energies of Th to Cm missed by up to 1 eV per atom.", "A label such as Np1 counts that element's sites, in the structure's order.", "The formation energy is relative to bcc Li, α-Np and orthorhombic S₈.", "Our list of phases has no other structure of this formula, so none was compared.", "A partly filled 5f shell has several states in r²SCAN, and a calculation can end in one that is up to 0.1 eV per atom above the lowest, with another gap and another ranking of the magnetic orders. An order of the 5f electrons can distort a crystal far more here than it really does: in our tests it strained a cubic one by 3.5%.", "The moments on neptunium are the spins alone, without the orbital moment, which opposes the spin and is usually as large or larger. The real moments on neptunium, and their order, may be quite different, or they may vanish.", "Neptunium has no stable isotope, so this crystal is radioactive.", "With spin–orbit coupling a gap in r²SCAN is usually too narrow, so it needn't be nearer the real one than the gap without.", "r²SCAN can choose the wrong magnetic order, or give one to a crystal that really has none."], "caution": "Some of these results are doubtful; see the notes after them.", "values": {"formation_energy_eV_per_atom": -2.087, "energy_above_hull_meV_per_atom": 23, "cohesive_energy_eV_per_atom": 5.44, "band_gap_eV": 0.89, "gap_is_direct": false, "least_direct_gap_eV": 0.92, "density_g_per_cm3": 7.87, "volume_Å3_per_atom": 21.82, "magnetic_order": "ferromagnetic", "kind_of_order_is_decided_in_this_method": false, "net_moment_μB_per_formula_unit": 20.0, "formation_energy_with_spin_orbit_eV_per_atom": -2.015, "band_gap_with_spin_orbit_eV": 0.67, "dimensions_of_bonding": 3, "is_polar": true, "nearest_neighbours_Å": {"Li–S": 2.75, "Np–S": 2.8}, "neighbours": {"Li": "6 S at 2.75 to 2.95 Å [2 more S at 3.38 to 3.43 Å]", "Np1, Np2, Np3, Np4 and Np5": "8 S at 2.80 to 3.15 Å", "S1, S3, S6 and S8": "1 Li at 2.75 to 2.95 Å and 5 Np at 2.82 to 3.15 Å", "S2 and S4": "5 Np at 2.80 to 3.04 Å", "S5 and S7": "5 Np at 2.81 to 3.11 Å and 1 Li at 2.85 to 2.89 Å"}, "shortest_distances_of_other_pairs_Å": {"Li–Np": 3.75, "Np–Np": 3.92}, "lowest_mixture_of_other_formulas": [{"formula": "Np2S3", "space_group": "Pnma", "share_of_atoms": 0.893, "formation_energy_eV_per_atom": -2.181, "structure_is_from": "the Materials Project"}, {"formula": "Li2S", "space_group": "Fm-3m", "share_of_atoms": 0.107, "formation_energy_eV_per_atom": -1.511, "structure_is_from": "the Materials Project"}], "energy_above_that_mixture_meV_per_atom": 23}, "structure": {"cell": {"a": 7.328, "b": 7.336, "c": 7.342, "alpha": 109.7, "beta": 108.71, "gamma": 109.55}, "sites": [["Li", "1a", 0, 0, 0], ["Np", "1a", 0.1568, 0.8814, 0.5304], ["Np", "1a", 0.2854, 0.5058, 0.7849], ["Np", "1a", 0.5369, 0.6192, 0.412], ["Np", "1a", 0.6597, 0.1234, 0.2743], ["Np", "1a", 0.7938, 0.3873, 0.9174], ["S", "1a", 0.0631, 0.3987, 0.3089], ["S", "1a", 0.2755, 0.7485, 0.1691], ["S", "1a", 0.4143, 0.2593, 0.0108], ["S", "1a", 0.4311, 0.2654, 0.528], ["S", "1a", 0.5511, 0.9041, 0.8], ["S", "1a", 0.7668, 0.761, 0.1551], ["S", "1a", 0.9109, 0.1114, 0.6513], ["S", "1a", 0.925, 0.6177, 0.6714]], "relaxed_in": "r²SCAN", "before_relaxation": {"source": "a calculated one from the Alexandria database", "left_out_as_compressed": true, "compared_with": "the relaxed cell, which is over 3% larger"}}, "notes_on_the_results": {"notes": ["The crystal's relaxation began in space group I-4 with 14 atoms in the primitive cell, and didn't keep that symmetry.", "Through its 6 S, Li shares faces with 4 Np, edges with 4 Np, and corners with 10 Np. Through their 8 S, Np1 and Np4 each share faces with 1 Li and 6 Np, edges with 4 Np, and corners with 3 Li and 6 Np. Through its 8 S, Np2 shares faces with 8 Np, edges with 2 Li, and corners with 2 Li and 8 Np. Through their 8 S, Np3 and Np5 each share faces with 1 Li and 6 Np, edges with 1 Li and 4 Np, and corners with 1 Li and 6 Np.", "The magnetic order is undecided, since an order that lay near or below parallel spins in rougher runs has no final run on this structure.", "The band gap is indirect, from a point near k = (0.15, 0.18, −0.08) to Γ. At their nearest, the two edges' k-points lie 0.26 Å⁻¹ apart. Both edges of the gap belong to the majority spin. The least direct gap within one spin lies at a point near k = (0.12, 0.04, −0.04). r²SCAN puts the filled 5f levels of neptunium too high and the empty ones too low, so the real gap may be much wider than r²SCAN's. Here k is in the reciprocal axes of the conventional cell."]}, "run_times": {"relaxation_and_ground_state": ["The learned potential PET-OMat, first guess at the structure, which DFT may not use (14 atoms): 7 s on 4 vCPUs (Intel Xeon).", "r²SCAN single point, 6 runs (14 atoms, spin-polarised): from 2.2 min (45 k-points, light settings) to 7.3 min (32 k-points) on 4 vCPUs (Intel Xeon), summing to 28 min.", "r²SCAN single point, 16 runs (spin-polarised): from 78 s (28 atoms, 3×3×3 k-mesh, light settings) to 20 min (14 atoms, 6×6×6 k-mesh) on 16 vCPUs (Intel Xeon), summing to 90 min.", "r²SCAN single point (28 atoms, 108 k-points, spin-polarised): 57 min on 32 vCPUs (Intel Xeon).", "r²SCAN relaxation, with its SCF unconverged, 11 runs (spin-polarised): from 87 s (14 atoms, 4×4×4 k-mesh) to 28 min (28 atoms, 108 k-points) on 16 vCPUs, summing to 75 min.", "r²SCAN relaxation, 8 runs (14 atoms, spin-polarised): from 2.7 min (4×4×4 k-mesh, 4 steps) to 68 min (4×4×4 k-mesh, 20 steps) on 16 vCPUs, summing to 3.7 h.", "r²SCAN relaxation, 3 runs (spin-polarised): from 20 min (14 atoms, 6×6×6 k-mesh, 2 steps) to 2.9 h (28 atoms, 108 k-points, 7 steps) on 32 vCPUs (Intel Xeon), summing to 5.2 h.", "r²SCAN single point, with its SCF unconverged, 2 runs (spin-polarised): 2.6 min (14 atoms, 45 k-points, light settings) and 29 min (28 atoms, 108 k-points) on 16 vCPUs (Intel Xeon).", "r²SCAN single point with band energies, with its SCF unconverged, 3 runs (14 atoms, 6×6×6 k-mesh, spin-polarised): from 16 min (bands at 37 k-points) to 19 min (bands at 15 k-points) on 16 vCPUs (Intel Xeon), summing to 51 min.", "r²SCAN single point with band energies, 4 runs (14 atoms, spin-polarised): from 6.5 min (48 k-points, bands at 20 k-points) to 28 min (6×6×6 k-mesh, bands at 37 k-points) on 16 vCPUs, summing to 71 min.", "r²SCAN+SOC single point with band energies, 2 runs (14 atoms, 48 k-points): 61 min (with a search for the band edges over many further k-points) and 63 min (bands at 20 k-points) on 16 vCPUs (Intel Xeon).", "Together these used 375 vCPU-hours."]}}